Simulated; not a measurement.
{"formula": "Ba2Pd4InSb3", "space_group": "P-4m2", "property": "Bader charges", "method": {"name": "r²SCAN, with Bader's analysis of the density", "program": "our DFT code", "known_error": "In our tests on over 100 crystals, our DFT code's and VASP's mean charges of an element differed by 0.01 e in the median, and by about 0.3 e at most, in perchlorates, where our DFT code's match a calculation with all the electrons."}, "notes": ["Sites are numbered by element in the order of the structure's list, and are given only where an element's atoms differ by 0.05 e or more.", "A Bader charge is not an oxidation state: in a salt it's usually smaller, and in an alloy it also counts how the atoms share the space.", "Our own script averages the atoms' charges, and gives any maximum of the density on a bond between two like atoms of a non-metal or metalloid to those atoms.", "Electrons between the atoms, as in an electride, count as an atom's unless the density has a maximum there.", "The values leave out spin–orbit coupling."], "structure": {"cell": {"a": 4.739, "c": 10.871}, "sites": [["Ba", "2g", 0, 0.5, 0.2432], ["Pd", "1a", 0, 0, 0], ["Pd", "1b", 0.5, 0.5, 0], ["Pd", "2g", 0, 0.5, 0.6274], ["In", "1c", 0.5, 0.5, 0.5], ["Sb", "1d", 0, 0, 0.5], ["Sb", "2g", 0, 0.5, 0.8775]], "relaxed_in": "r²SCAN", "starting_structure": "a calculated one from the Alexandria database"}, "values": {"mean_charges_e": {"Ba": 1.29, "Pd": -0.64, "In": 0.36, "Sb": -0.12}, "charges_of_unlike_sites_e": {"Pd1": -0.52, "Pd2": -0.52, "Pd3": -0.77}, "mean_basin_volumes_Å3": {"Ba": 26.0, "Pd": 22.7, "In": 22.0, "Sb": 26.5}}, "ground_state": {"method": "r²SCAN", "program": "our DFT code", "energy_above_hull_meV_per_atom": 11, "magnetic_order": "none"}, "run_times": {"this_property": ["Our DFT code, r²SCAN single point with Bader charges (10 atoms, 384 k-points): 34 s on 4 vCPUs (AMD EPYC)."]}}